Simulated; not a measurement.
{"formula": "HfTi2Zn3", "space_group": "P-3m1", "property": "optical response and colour of a metal", "method": {"name": "r²SCAN", "program": "dft", "known_error": "In our tests on 21 metals, its reflectance near 633 nm missed the measured one by 4 percentage points in the median, but by 19 to 28 in copper, TiN and AuAl₂, and in an earlier test by 38 in VN."}, "notes": ["The spectrum is that of independent particles, without local fields or spin–orbit coupling. The free electrons' damping isn't calculated, but taken as 0.1 eV. The transitions between bands are smeared by 0.1 eV, and their lifetimes, which would smooth peaks and dips, are left out.", "A reflectance is a flat surface's at normal incidence, and the colour is that of its mirror reflection in daylight. They and ε are means over polarisations. The film is free-standing and has that mean ε, and the sunlight is AM1.5G. The sphere is far smaller than the wavelength, and a value for a range is a mean over photon energy. The dip is the lowest clear local minimum from 390 to 750 nm, and its place is only rough.", "The lowest plasmon is taken as the first energy at which ε₁ rises through zero with an ε₂ under 2, or under 5 if that zero is sharp. The strongest peak of energy loss can lie far higher. Over 8 eV ε₁ often grazes zero, so the plasmon can be many eV wide, and another zero could have counted. Its energy hasn't been tested against measurement."], "structure": {"cell": {"a": 4.492, "c": 5.517}, "sites": [["Hf", "1a", 0, 0, 0], ["Ti", "2d", "1/3", "2/3", 0.3381], ["Zn", "1b", 0, 0, 0.5], ["Zn", "2d", "1/3", "2/3", 0.827]], "relaxed_in": "r²SCAN", "starting_structure": "a calculated one from the Alexandria database"}, "values": {"unscreened_plasma_energy_of_free_electrons_eV": 2.06, "polarisation_of_plasmon_and_onset": "none, as they are those of the mean ε", "lowest_plasmon_eV": 15.46, "interband_onset_eV": null, "reflectance_percent": {"450 nm": 47, "550 nm": 54, "633 nm": 56, "650 nm": 56}, "permittivity_at_633_nm": {"ε1": -0.23, "ε2": 23}, "dip_in_reflectance": {"wavelength_nm": 450, "reflectance_percent": 47}, "interband_ε2": {"0.5 eV": 50, "0.75 eV": 38, "1 eV": 30, "1.25 eV": 25, "1.5 eV": 31, "2 eV": 22, "3 eV": 15, "5 eV": 7.7}, "plasmonic_quality_−ε1/ε2_at_633_nm": 0.01, "colour_CIELAB": {"L*": 78, "a*": 0, "b*": 6, "C*": 6}, "sunlight_absorbed_by_an_opaque_piece_percent": 45, "daylight_through_a_10_nm_film_percent": 23, "width_of_hyperbolic_range_eV": 0.0, "absorption_of_a_small_sphere_in_water_um2_per_um3": {"400 to 700 nm": 15, "700 to 1350 nm": 4.3}, "mean_interband_ε2_from_800_to_2500_nm": 33}, "ground_state": {"method": "r²SCAN", "program": "dft", "energy_above_hull_meV_per_atom": 37, "magnetic_order": "none"}, "notes_on_the_results": {"notes": ["The free electrons' plasma energy is 2.06 eV (2.0 across c and 2.1 along c). The mean ε₁ first rises through zero at 0.25 eV, but with an ε₂ of 95 that is too damped to count as a plasmon. The lowest zero that is sharp, or has little loss, is the plasmon at 15.46 eV.", "Up to 8 eV, the mean ε₂ of the transitions between bands has a local peak of 9.2 at 7.2 eV. It is already over 1 at 0.3 eV, the lowest energy that is looked at, so no onset is given. A clear window, in which it stays under 1 just above the plasmon, is looked for only where the plasmon lies under 5 eV.", "At 633 nm, by axis, ε is 0.30 + 22i across c and −1.3 + 23i along c.", "The absorption of a small sphere of it in water has no strong, clear peak between 0.5 and 5 eV, but rises to 58 μm² per μm³ by 5 eV. The sphere's plasmon needs ε₁ near −3.5 and a small ε₂.", "From 6.75 eV to 7.26 eV, ε₁ is negative for one polarisation and positive for another, and that is the widest of several such stretches. But to count as hyperbolic it has to be larger in size than ε₂ in both, and no such range is 0.05 eV wide. Within that stretch it comes nearest at 7.16 eV, where ε is −1.5 + 8.1i across c and 2.3 + 11i along c."]}, "run_times": {"this_property": ["r²SCAN single point with independent-particle optics (6 atoms, 800 k-points, 89 bands, k·p interpolation between the k-points): 1.9 min on 4 vCPUs (Intel Xeon)."]}}